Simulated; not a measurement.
{"formula": "RbAlSiO4", "space_group": "Pna2_1", "property": "Pockels effect", "method": {"name": "r²SCAN perturbation theory for χ⁽²⁾, the Raman tensors, the Born charges and the vibrations at Γ, in a clamped cell at 0 K and at low optical frequency", "program": "The DFT code, with our own scripts for combining those by Veithen, Gonze and Ghosez's formula", "known_error": "In our tests on ten bulk crystals with gaps over 1.5 eV in r²SCAN, a main entry was typically 16% from the measured one and 0.6 to 1.3 times it, but three or four times off against films of AlN and GaN, and other entries were rougher."}, "notes": ["r is in Voigt's notation, with x, y and z along a, b and c. Symmetry gives the entries that aren't listed, and all change sign in the inverted crystal.", "Each largest value is over all polarisations of the light and directions of the field. The field's sense, which isn't given, is the one that makes r positive, and its parts' signs follow that.", "A field E changes the refractive index n by −n³rE/2.", "A direction in square brackets is a lattice vector's.", "The remaining notes are on the crystal's structure and ground state.", "The gap in r²SCAN is typically 20 to 30% too narrow, by our tests."], "values": {"largest_r_pm_per_V": 1.25, "largest_n3r_pm_per_V": 4.61, "largest_n3r_over_the_permittivity_along_the_field_pm_per_V": 0.62, "of_the_largest_r": {"light_polarised": "along [011]", "field": "at θ = 39° from z and φ = 90° from x", "electrons_part_pm_per_V": 0.31, "ions_part_pm_per_V": 0.94, "clamped_permittivity_along_the_field": 7.41, "vibrations_that_give_most": [{"frequency_cm-1": 54, "part_pm_per_V": 0.6, "kinetic_energy": "77% on Rb and 15% on O"}, {"frequency_cm-1": 51, "part_pm_per_V": 0.31, "kinetic_energy": "84% on Rb and 11% on O"}]}, "r_pm_per_V": {"r23": -1.18, "r42": -0.9, "r13": 0.72, "r33": -0.37, "r51": 0.36}, "electrons_parts_pm_per_V": {"r23": -0.31, "r42": -0.31, "r13": 0.0, "r33": 0.18, "r51": 0.0}, "ions_parts_pm_per_V": {"r23": -0.87, "r42": -0.59, "r13": 0.72, "r33": -0.55, "r51": 0.36}, "refractive_indices_for_light_polarised": {"along a": 1.543, "along b": 1.543, "along c": 1.548}}, "measured": ["Measured: refractive index 1.53 (at 589 nm, in the basal plane).", "Measured: refractive index 1.526 (at 589 nm, along c)."], "structure": {"cell": {"a": 8.756, "b": 9.209, "c": 5.324}, "sites": [["Rb", "4a", 0.0011, 0.2065, 0], ["Al", "4a", 0.1875, 0.5832, 0.0196], ["Si", "4a", 0.1934, 0.416, 0.52], ["O", "4a", 0.0097, 0.415, 0.5184], ["O", "4a", 0.2423, 0.9595, 0.743], ["O", "4a", 0.2429, 0.0337, 0.2237], ["O", "4a", 0.2476, 0.7564, 0.1024]], "relaxed_in": "r²SCAN", "starting_structure": "a calculated one from the Materials Project"}, "ground_state": {"method": "r²SCAN", "program": "dft", "energy_above_hull_meV_per_atom": 0, "magnetic_order": "none"}, "notes_on_the_results": {"notes": ["The electrons' response keeps r²SCAN's own gap, which is about 5.2 eV on its k-mesh, though a mesh can miss the band edges. The cell is clamped, as above its acoustic resonances, so the part that a piezoelectric strain adds is left out.", "An assumed error of 0.06 eV/Å² in the force constants could change the largest r by about 0.17 pm/V.", "The product n³r is largest for about the same light and field as r.", "The ratio of n³r to the clamped permittivity along the field is largest for about the same light and field as r."]}, "run_times": {"this_property": ["r²SCAN DFPT Raman tensors and χ⁽²⁾ with their ground state (28 atoms, 12 k-points, 45-point k-mesh for the density and further k-points of its own for the field's response): 93 s on 16 vCPUs (Intel Xeon).", "r²SCAN DFPT Γ-point phonons, permittivity and Born charges with their ground state (28 atoms, 24 k-points, further k-points of its own for the field's response): 70 s on 16 vCPUs (AMD EPYC).", "Together these used 43 vCPU-minutes."]}}